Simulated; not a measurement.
{"defect": "interstitial O", "place": "7.1 Å into the Si from interface 1, the upper (110) face of Si under SiO₂", "stack": "HfO₂/SiO₂ on Si(110)", "series": ["interstitial O in a stack of HfO₂/SiO₂ on Si(110), by its depth at interface 1, the upper (110) face of Si under SiO₂"], "model": "The clean cell has 290 atoms and is 10.9 × 11.5 Å in the plane. It repeats 15 Å of Si, 5 Å of amorphous SiO₂, 10 Å of amorphous HfO₂ and 5 Å of amorphous SiO₂, with no vacuum. The cell is a periodic stack of 15 Å of Si(110), at its own r²SCAN lattice in the plane, and 10 Å of amorphous HfO₂, of about 8.9 g/cm³, with 5 Å of amorphous SiO₂ between them on each side. The channel's two faces have 20 Si–O and 4 Si–H bonds. The film has just enough oxygen to close every shell. The learned potentials NEP89 and PET-MAD melted the film and cooled it over about 160 ps, with restraints that kept the faces' chosen bonds, the layers and a small dipole, and kept it from crystallising. It was chosen from several such quenches for a clean gap and a weak field in the channel, in r²SCAN. r²SCAN made and undid 24 defects in it, to let it settle, and relaxed its atoms and its period. A real interface has many local structures, and this is only one model.", "method": "Plane-wave PAW DFT in our DFT code, with waves that fade out about a cutoff of 510 eV and end at 561, the one k-point (¼, ¼, ¼) and 0.01 eV of Gaussian smearing. The meta-GGA r²SCAN and the screened hybrid HSE06 each relaxed all the atoms, at a fixed lattice. The learned potential PET-MAD, which knows no charge, relaxed 68 starts near this site and proposed 30 forms. Rough neutral single points, and then the relaxed states' orbitals, suggested which charges could be stable with the Fermi level between about -0.2 and 1.4 eV on HSE06's scale below. No charge past ±4 was tried, nor past ±2 in a cell that differs from the clean one only by an O atom or an added H. r²SCAN relaxed the likeliest forms, and some that were built by rule, with the charge +1, 0 or −2. In each charge that it held, it also relaxed any new form among the lowest two that another learned potential found from those forms and 32 or more distortions. That search had two rounds, whose starts and forms are counted together, repeats included. The second had more and other distortions, and handed up to twice as many forms to r²SCAN. HSE06 relaxed the lowest of them and further starts, with the charge +1 or 0. Each charge's lowest state was then solved again, in every functional, with a free spin and a search for lower electronic states. A charge counts only if it stays at the defect. Its periodic images are removed by this study's own solution of Komsa and Pasquarello's model, with a Gaussian charge and a fitted dipole between layers of calculated permittivity, lined up at the far atoms. As a check, HSE06 relaxed each state again in a cell of twice the area, without that search. A layer's band edges are calculated apart, in the same functional on a k-mesh, and lined up by the potential at its inner atoms. They are the bulk material's, and lack a thin layer's confinement, though a monolayer's are those of the lone sheet. A crystal's have r²SCAN's shift from spin–orbit coupling, which nothing else has, and a glass's lie in the tails of its bands. No energy has vibrations or temperature.", "known_errors": "Against 10 measured levels of dangling bonds at Si and SiC under SiO₂, HSE06 was 0.58 eV off on average (28% of the gap). That failed our check, as it did no better between like cases than predicting no change. On Si its +1/0 levels were on average 0.31 eV too low (28%), and its 0/−1 levels 0.13 eV too high (12%). On SiC those of a C adatom over a second-layer C, which may not be the measured centre, were 2.01 eV too high (62%). Against 46 measured levels of main-group defects in bulk crystals, placed in the middle of such stacks' channels, HSE06 gave a value for 43, and was 0.13 eV off on average (7% of the gap). That missed our marks, but beat predicting no change between like cases. Against 24 measured levels of transition metals placed likewise, HSE06 was 0.18 eV off on average (13% of the gap). That passed our check. Against 9 measured levels in insulators, which are less surely assigned, HSE06 gave a value for 7, and was 0.54 eV off on average (8% of the insulator's calculated gap), mostly too low. That missed our marks, but beat predicting no change between like cases. Against 36 measured valence offsets at insulators, HSE06 was 0.73 eV off on average (36% of their size), mostly too low. That missed our marks, but beat predicting no change between like cases. HSE06's isotropic hyperfine couplings were a median of 22% from 9 measured ones. That missed our marks, but beat predicting no change between like cases. This stack's HSE06 barrier for holes from Si into amorphous SiO₂, as a mean over its interfaces, is 0.91 eV (20%) under the median of 4 laboratories' measurements. This stack's HSE06 barrier for holes from amorphous HfO₂ into amorphous SiO₂, as a mean over its interfaces, is 0.26 eV (25%) under the median of 2 laboratories' measurements. This stack's HSE06 barrier for electrons from the valence edge of Si into amorphous SiO₂, as a mean over its interfaces, is 0.33 eV (8%) under the median of 2 laboratories' measurements. A 4×4 k-mesh moved r²SCAN's formation energies of seven defects by up to 0.03 eV (about 1%) in a stack on Si that is 12 Å wide, and a Si vacancy's by 0.18 eV (about 5%) in one of 11 Å. The search for forms had one round unless the method says two, and it can miss a lower one, above all in a glass. After one round, a harder search put some charge over 0.1 eV lower in r²SCAN in 18 of 70 random defects, by 0.55 eV on average (19% of those formation energies) and up to 1.3. After two, a third round did so in 8 of 50 others, by 0.47 eV on average (23% of those formation energies) and up to 1.0. A state with fewer than two unpaired electrons had our DFT code's light search for lower electronic states, and its standard one lowered none of 180 such states. In 139 defects, VASP's r²SCAN levels on the same structures differed by 0.02 eV on average (0.8% of the first layer's HSE06 gap).", "notes": ["None of the other charges that were tried gave HSE06 a deep level in that range. This cell can't show a shallow level."], "conventions": "Edges, levels and orbitals count from each functional's own valence edge of Si, where that layer comes nearest to the defect. A formation energy has the Fermi level there, and exchanges atoms with O₂ molecules. Atoms keep their numbers in the clean stack. The near atoms' places count from the defect's centre, with z across the layers. Each is at its periodic image nearest that, so a bond may cross the cell's edge. An IAO charge is an atom's charge in our DFT code's intrinsic atomic orbitals.", "band_edges_eV": {"HSE06": {"Si": {"valence": 0.0, "conduction": 1.13}, "amorphous SiO₂": {"valence": -3.56, "conduction": 3.91}, "amorphous HfO₂": {"valence": -2.87, "conduction": 2.68}}, "HISS": {"Si": {"valence": 0.0, "conduction": 1.41}, "amorphous SiO₂": {"valence": -4.07, "conduction": 4.47}, "amorphous HfO₂": {"valence": -3.26, "conduction": 3.1}}, "TASK": {"Si": {"valence": 0.0, "conduction": 1.0}, "amorphous SiO₂": {"valence": -3.38, "conduction": 5.11}, "amorphous HfO₂": {"valence": -2.62, "conduction": 2.7}}, "r²SCAN": {"Si": {"valence": 0.0, "conduction": 0.76}, "amorphous SiO₂": {"valence": -2.98, "conduction": 3.39}, "amorphous HfO₂": {"valence": -2.38, "conduction": 2.06}}, "G₀W₀ from HSE06, in the bulk crystal, on HSE06's scale, with no like correction to the defect's levels": {"known_error": "G₀W₀'s edges aren't shown to be better than the hybrids'. It has no vertex terms or vibrations, its gap of Si is 1.41 eV, or 26% over the 1.12 measured at room temperature, and a start from r²SCAN made seven crystals' gaps 6 to 15% narrower.", "Si": {"valence": -0.55, "conduction": 0.86}}}, "lowest held charges as the Fermi level rises through the gap of Si": {"HSE06": ["0"], "HISS": ["0"], "TASK": ["0"], "r²SCAN": ["0"]}, "charge_states": [{"charge": "0", "formation_energy_eV": {"HSE06": -2.7, "HISS": -2.95, "r²SCAN": -2.88}, "in_HSE06": {"net_spin_moment_mu_B": 0, "atoms": [{"atom": "O291", "bonds_angstrom": {"Si37": 1.622, "Si49": 1.624}, "bond_angles_degrees": [152.7], "iao_charge": -0.92}, {"atom": "Si37", "bonds_angstrom": {"O291": 1.622, "Si44": 2.327, "Si29": 2.332, "Si45": 2.339}, "bond_angles_degrees": [97.6, 99.2, 112.9, 114.1, 114.2, 116.9], "iao_charge": 0.56, "iao_charge_in_the_clean_stack": 0.0}, {"atom": "Si49", "bonds_angstrom": {"O291": 1.624, "Si50": 2.337, "Si53": 2.338, "Si66": 2.34}, "bond_angles_degrees": [90.7, 107.7, 108.3, 113.2, 116.4, 117.3], "iao_charge": 0.56, "iao_charge_in_the_clean_stack": 0.0}], "new_bonds_angstrom": {"Si37–O291": 1.62, "Si49–O291": 1.62}, "broken_bonds_angstrom": {"Si37–Si49": 3.15}, "largest_move_of_a_host_atom_angstrom": {"within 5 Å": 0.41, "beyond": 0.1}, "included_correction_for_periodic_images_eV": 0.0, "near_atoms_angstrom": {"O291": [0.0, 0.0, 0.0], "Si37": [-0.61, 0.01, -1.5], "Si49": [1.23, -0.01, 1.06], "Si66": [-0.27, 0.02, 2.85], "Si45": [-1.82, -1.99, -1.36], "Si44": [-1.83, 1.99, -1.4], "Si53": [2.48, 1.94, 0.71], "Si50": [2.47, -1.96, 0.72], "Si29": [1.0, 0.03, -3.19], "Si71": [-1.6, 1.92, 2.49], "Si68": [-1.61, -1.92, 2.6], "Si59": [-3.05, 1.91, 0.61], "Si56": [-3.04, -1.91, 0.67], "Si54": [1.05, 3.83, 0.65], "Si51": [1.04, -3.85, 0.61], "Si42": [-0.35, 3.82, -1.27], "Si40": [-0.36, -3.85, -1.27]}}, "change of HSE06's formation energy in a cell of twice the area, eV": 0.0, "higher_forms_without_the_electronic_search": {"r²SCAN": [{"eV_higher": 0.2, "net_spin_moment_mu_B": 0, "new_bonds_angstrom": {"Si50–O291": 1.61, "Si51–O291": 1.62}, "broken_bonds_angstrom": {"Si50–Si51": 3.18}}, {"eV_higher": 0.23, "net_spin_moment_mu_B": 0, "new_bonds_angstrom": {"Si49–O291": 1.62, "Si50–O291": 1.62}, "broken_bonds_angstrom": {"Si49–Si50": 3.15}}, {"eV_higher": 0.43, "net_spin_moment_mu_B": 0, "new_bonds_angstrom": {"Si40–O291": 1.62, "Si51–O291": 1.61}, "broken_bonds_angstrom": {"Si40–Si51": 3.17}}]}}], "to_add_to_HSE06's_formation_energies_eV": {"with O from amorphous SiO₂ that is in equilibrium with the element Si": 4.29, "with O from amorphous HfO₂ that is in equilibrium with the element Hf": 5.2}, "charges_tried_and_not_held": {"HSE06": {"+1": "a hole lay in the stack's own filled states, wholly or in part"}, "r²SCAN": {"+1": "a hole lay in the stack's own filled states, wholly or in part"}}, "agreement_of_the_functionals": {"formation_energies_of_one_sign": "1 of 1"}, "run_times": ["r²SCAN relaxation in our DFT code, 4 runs (290 to 291 atoms): 198 to 689 s each on 16 vCPUs (AMD EPYC, Intel Xeon).", "search of the defect's forms with the learned potential PET-MAD, 2 runs (291 atoms): 649 to 768 s each on 16 vCPUs (AMD EPYC).", "r²SCAN single point with a search for lower states in our DFT code (290 atoms): 184 s on 32 vCPUs (AMD EPYC).", "r²SCAN rough single points on the proposed forms in our DFT code, 5 runs (291 atoms): 186 to 385 s each on 16 vCPUs (AMD EPYC 9755, Intel Xeon).", "r²SCAN relaxation in our DFT code, 7 runs (291 atoms): 15 to 22 s each on one H100.", "relaxations with a learned potential, and not DFT, 2 runs (291 atoms): 5 s each on one shared H100.", "r²SCAN single point with a search for lower states in our DFT code (291 atoms): 20 s on one H100.", "HSE06 relaxation in our DFT code (290 atoms): 464 s on 32 vCPUs (AMD EPYC).", "HSE06 single point with a search for lower states in our DFT code (290 atoms): 86 s on one H200.", "HSE06 relaxation in our DFT code, 4 runs (291 to 581 atoms): 20 to 87 s each on one H100.", "HSE06 single point with a search for lower states in our DFT code (291 atoms): 71 s on one H100.", "HISS single point with a search for lower states in our DFT code (291 atoms): 92 s on one H100.", "HISS single point with a search for lower states in our DFT code (290 atoms): 100 s on one H200.", "TASK single point with a search for lower states in our DFT code (291 atoms): 20 s on one H100.", "TASK single point with a search for lower states in our DFT code (290 atoms): 185 s on 32 vCPUs (AMD EPYC)."]}